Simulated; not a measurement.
{"formula": "C13H9F2NO", "space_group": "P-1", "property": "band gap under pressure", "method": {"name": "r²SCAN+rVV10, from cells of slightly less and more volume with the shape and atoms relaxed, at 0 K", "program": "dft", "known_error": "In our tests of r²SCAN on nine mostly stiff crystals without moments, the gap's dE/d ln V was on average 1.0 eV from the measured one and its dE/dP 7 meV per GPa, though a soft crystal's error per GPa can be many times that."}, "notes": ["Its molecules, chains or layers are only weakly bound to one another, so the modulus, and any slope per GPa, is rough.", "The remaining notes are on the crystal's structure and ground state.", "In a crystal of molecules, the gap in r²SCAN+rVV10 was typically 35 to 45% narrower than by G₀W₀ in our tests."], "caution": "Some of these results are doubtful; see the notes after them.", "structure": {"cell": {"a": 5.408, "b": 7.295, "c": 12.86, "alpha": 107.83, "beta": 99.84, "gamma": 89.9}, "sites": [["C", "2i", 0.028, 0.2226, 0.1334], ["C", "2i", 0.0782, 0.6871, 0.6862], ["C", "2i", 0.1377, 0.6952, 0.7969], ["C", "2i", 0.1448, 0.2402, 0.3536], ["C", "2i", 0.2118, 0.1849, 0.6796], ["C", "2i", 0.2234, 0.1901, 0.7892], ["C", "2i", 0.249, 0.1481, 0.1702], ["C", "2i", 0.3081, 0.1569, 0.2811], ["C", "2i", 0.3631, 0.6451, 0.1626], ["C", "2i", 0.376, 0.6543, 0.2726], ["C", "2i", 0.4125, 0.2617, 0.6478], ["C", "2i", 0.4185, 0.2547, 0.5315], ["C", "2i", 0.4358, 0.2755, 0.8656], ["H", "2i", 0.0468, 0.1163, 0.6191], ["H", "2i", 0.0355, 0.2671, 0.5026], ["H", "2i", 0.0726, 0.1278, 0.8153], ["H", "2i", 0.2079, 0.6279, 0.6304], ["H", "2i", 0.2019, 0.5787, 0.0996], ["H", "2i", 0.2222, 0.5944, 0.298], ["H", "2i", 0.3091, 0.6381, 0.8284], ["H", "2i", 0.3718, 0.0828, 0.1124], ["H", "2i", 0.4789, 0.0979, 0.3108], ["O", "2i", 0.3805, 0.7421, 0.5013], ["N", "2i", 0.1896, 0.247, 0.4658], ["F", "2i", 0.0276, 0.7845, 0.9744], ["F", "2i", 0.448, 0.2804, 0.9719]], "relaxed_in": "r²SCAN+rVV10", "starting_structure": "a measured one from the Crystallography Open Database"}, "values": {"gap_slope_with_pressure_meV_per_GPa": -45.6, "gap_slope_with_log_volume_eV": 0.67, "least_direct_gap_slope_with_log_volume_eV": 1.13, "hydrostatic_bulk_modulus_GPa": 14.8}, "ground_state": {"method": "r²SCAN+rVV10", "program": "dft", "energy_above_hull_meV_per_atom": 257, "band_gap_eV": 3.31, "magnetic_order": "none"}, "notes_on_the_results": {"notes": ["With 2% less and more volume (steps of 0.02 in ln V), and the shape and atoms relaxed, the pressure changes by +0.32 and −0.27 GPa, which is a bulk modulus of 14.8 GPa. Each 1% of volume changes a by 0.18%, b by 0.60% and c by 0.17%, and the angles too.", "The r²SCAN+rVV10 gap changes by −13 meV when squeezed and by +13 meV when stretched, so dE/d ln V is 0.67 eV and dE/dP is −45.6 meV per GPa.", "The least direct gap changes by −23 meV when squeezed and by +22 meV when stretched, so its dE/d ln V is 1.13 eV and its dE/dP is −76.7 meV per GPa.", "A slope of under 1 eV in the volume is within the method's error, so even its sign is unsure.", "The remaining notes are on the crystal's structure and ground state.", "Its volume ends 8% smaller than in the measured structure from which it began. The calculation leaves out thermal and zero-point expansion."]}, "run_times": {"this_property": ["r²SCAN+rVV10 relaxation in a fixed cell, 11 runs (52 atoms, 96 k-points): from 35 s (2 steps) to 2.1 min (8 steps) on 16 vCPUs (Intel Xeon), summing to 15 min.", "r²SCAN+rVV10 single point with band energies, 3 runs (52 atoms, 24 k-points): from 12 s (bands at 45 k-points) to 20 s (bands at 35 k-points) on 16 vCPUs (Intel Xeon), summing to 49 s.", "Together these used 4.1 vCPU-hours."]}}